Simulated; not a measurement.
{"formula": "TiMn2Rh3", "space_group": "P4/mmm", "property": "electric field gradients and quadrupole couplings", "method": {"name": "r²SCAN", "program": "dft", "known_error": "In our tests on 74 crystals, none a known magnet or with a U, 83 quadrupole couplings lay typically 10% from the measured ones, but small ones can be far off, and in four salts with nearly degenerate d orbitals Fe's Mössbauer splittings were mostly 1.6 to 3 times too large."}, "notes": ["The gradients are for atoms at rest. Vzz is the tensor's principal value of largest size. A coupling is the size of eQVzz/h, for the isotope's tabulated quadrupole moment Q (Stone, IAEA, INDC(NDS)-0833, 2021). A site's number counts its element's sites in the structure's order.", "The gradients are those of the magnetic state, whose order, uneven filling of the orbitals or slight distortion can give a site a gradient or an asymmetry that the structure's symmetry forbids. Where it makes a site's atoms differ, the largest is given. An NQR line leaves out the hyperfine field of that order, which would split it.", "The remaining notes are on the crystal's structure and ground state.", "r²SCAN can give a metal moments that are too large, or that the real one lacks, and can choose the wrong order.", "r²SCAN's large moments on Mn made several metals' volumes over 5% too large in our tests."], "caution": "Some of these results are doubtful; see the notes after them.", "structure": {"cell": {"a": 3.086, "c": 9.024}, "sites": [["Ti", "1a", 0, 0, 0], ["Mn", "2g", 0, 0, 0.3381], ["Rh", "1d", 0.5, 0.5, 0.5], ["Rh", "2h", 0.5, 0.5, 0.1603]], "relaxed_in": "r²SCAN", "starting_structure": "a calculated one from the Alexandria database"}, "values": {"sites": {"Ti": {"Vzz_1e21_V_per_m2": 1.52, "asymmetry": 0.0, "isotope": "49Ti", "quadrupole_coupling_size_MHz": 9.1, "highest_NQR_line_MHz": 1.95}, "Mn": {"Vzz_1e21_V_per_m2": -0.18, "asymmetry": 0.0, "Vzz_axis": "along c (towards a neighbouring Mn)", "isotope": "55Mn", "quadrupole_coupling_size_MHz": 1.46, "highest_NQR_line_MHz": 0.438}, "Rh1": {"Vzz_1e21_V_per_m2": 3.78, "asymmetry": 0.0}, "Rh2": {"Vzz_1e21_V_per_m2": -4.17, "asymmetry": 0.0}}}, "ground_state": {"method": "r²SCAN", "program": "dft", "energy_above_hull_meV_per_atom": 26, "magnetic_order": "antiferromagnetic"}, "notes_on_the_results": {"notes": ["At Mn, a coarser mesh of k-points changes the gradient by 20%.", "By Löwdin's projections, Mn's d orbitals hold 5.50 electrons, and dxy + dx²−y² − (dxz + dyz)/2 − dz² is −0.01, with z along the axis of Vzz. These counts move charge from anions to cations, so they compare only between sites with like neighbours, and to about 0.03 electron. A positive imbalance makes Vzz more positive, but uneven p orbitals, which aren't counted, often outweigh it.", "At Ti, Rh1 and Rh2, a coarser mesh of k-points may change the gradient by up to a quarter, or by 0.04 × 10²¹ V/m² where it is small.", "The remaining notes are on the crystal's structure and ground state.", "The crystal lies 26 meV per atom above another structure of this formula, one built by analogy with a form of TiRh₃In₂, in space group Cmmm."]}, "run_times": {"this_property": ["r²SCAN single point with electric field gradients, 2 runs (12 atoms, spin-polarised): 25 s (484 k-points) and 49 s (1,156 k-points) on 16 vCPUs (AMD EPYC).", "r²SCAN single point (12 atoms, 512 k-points, spin-polarised): 30 s on 16 vCPUs (AMD EPYC).", "Together these used 28 vCPU-minutes."]}}